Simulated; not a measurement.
{"formula": "LaFe2Al", "space_group": "Pmma", "property": "magnetic ground state among collinear orders", "method": {"name": "r²SCAN", "program": "dft", "known_error": "On metals of V to Ni other than oxides and halides in our tests, it told rightly whether a magnet has a net moment or is an antiferromagnet in 82 of 96, made strong magnets' net moments 14% too large on average, and gave moments to 13 of 22 that have no magnetic order. Its competing phases and elements may have used one too. Put on one zero, their energies agreed within 0.13 meV per atom in nine of ten, but about one magnetic run in fifty ended in another state."}, "notes": ["The moments are spins alone, and a site's is that within a sphere whose radius is about 0.4 of its atom's shortest bond.", "A label such as Fe1 counts that element's sites, in the structure's order.", "r²SCAN puts the magnetic metals Cr, Fe and Co too low in energy beside many of their compounds, so one that has been made can seem unstable, most of all where that element is among its competing phases.", "Plain r²SCAN's moments in the antiferromagnetic metals that we tested were about right where the measured ones are large, but 1 to 2 μB too high where those are about 2 μB or less. Plain r²SCAN also gives moments, small or large, to many metals that have no magnetic order."], "caution": "Some of these results are doubtful; see the notes after them.", "structure": {"cell": {"a": 5.225, "b": 4.017, "c": 7.298}, "sites": [["La", "2e", 0.25, 0, 0.3246], ["Fe", "2b", 0, 0.5, 0], ["Fe", "2e", 0.25, 0, 0.9168], ["Al", "2f", 0.25, 0.5, 0.6977]], "relaxed_in": "r²SCAN", "starting_structure": "a calculated one from the Alexandria database"}, "values": {"magnetic_order": "antiferromagnetic", "kind_of_order_is_decided_in_this_method": false, "net_moment_μB_per_formula_unit": 0.0, "site_moments_μB": {"La": [0.13, -0.13], "Fe1": [2.57, -2.57], "Fe2": [2.59, -2.59], "Al": [0.09, -0.09]}, "list_of_orders": [{"order": "the ground state's order (spins opposed in none of the Fe1–Fe2 pairs at 2.47 Å, none of the Fe2–Fe2 pairs at 2.88 Å, none at 6.59 Å and all at 6.62 Å)", "energy_meV_per_magnetic_atom": -1.7}, {"order": "parallel spins", "energy_meV_per_magnetic_atom": 0}, {"order": "spins opposed in 1/4 of the Fe1–Fe2 pairs at 2.47 Å, half of the Fe2–Fe2 pairs at 2.88 Å, half at 6.59 Å and half at 6.62 Å", "energy_meV_per_magnetic_atom": 152}, {"order": "spins opposed in all of the Fe1–Fe2 pairs at 2.47 Å, none of the Fe2–Fe2 pairs at 2.88 Å, none at 6.59 Å and none at 6.62 Å", "energy_meV_per_magnetic_atom": 398}]}, "ground_state": {"method": "r²SCAN", "program": "dft", "energy_above_hull_meV_per_atom": 68}, "notes_on_the_results": {"notes": ["By their coarse meshes of k-points, the list's energies can be several meV off.", "The magnetic order is undecided, since the lowest states are too close to rank with confidence. One of them has a net moment of 4.2 μB per formula unit, and the values are for another. Spins are parallel out to 6.59 Å, and opposed in all of the Fe2–Fe2 pairs at 6.62 Å and in none of the Fe1–Fe2 pairs at 6.86 Å.", "This is the lowest state found from 20 collinear starts. The list's distances and energies, per Fe, are from rougher runs with fewer k-points, on the structure relaxed from parallel spins. With the full k-points, and relaxed only where that promised a gain, this state lies 3.1 meV per Fe below parallel spins. Relaxing this order promised next to no gain, so its structure is the one to which the parallel start relaxed. The list leaves out further states, from +169 up."]}}